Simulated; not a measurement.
{"formula": "ZnV2O6", "space_group": "C2/m", "property": "large polarons", "method": {"name": "r²SCAN, by Fröhlich's model and Feynman's solution of it, from the band masses, the Born charges and the vibrations at Γ", "program": "dft", "known_error": "In our tests on six simple semiconductors and halides, the electrons' coupling lay within 20% of the value that follows from measurements in five (listed by Devreese, arXiv:cond-mat/0004497) and was half of it in CuCl (whose measured phonon we took from memory), and holes, edges of d or f bands and compounds of Pb, Bi or Po weren't tested."}, "notes": ["Masses are in electron masses, at the polar phonons' energy from each band edge, and α is the Fröhlich coupling. The model leaves out short-range forces, which can trap a carrier whatever its α.", "Here k is in the reciprocal vectors of the cell that is given.", "The remaining notes are on the crystal's structure and ground state.", "A measured crystal that otherwise matches it is reported with a distortion to a lower symmetry, which the calculated one lacks.", "In our tests on thirteen oxides of pentavalent V, the gap in r²SCAN was from 13% narrower than the measured one to 30% wider, and more often wider."], "values": {"electron_frohlich_coupling": 3.48, "electron_polaron_binding_meV": 223, "electron_polaron_mass_m_e": 8.9, "hole_frohlich_coupling": 2.61, "hole_polaron_binding_meV": 173, "hole_polaron_mass_m_e": 2.8, "mean_longitudinal_polar_phonon_meV": 63}, "structure": {"cell": {"a": 9.265, "b": 3.478, "c": 6.633, "beta": 110.35}, "sites": [["Zn", "2a", 0, 0, 0], ["V", "4i", 0.1958, 0, 0.6607], ["O", "4i", 0.0379, 0, 0.7276], ["O", "4i", 0.3059, 0, 0.4325], ["O", "4i", 0.3458, 0, 0.8888]], "relaxed_in": "r²SCAN", "starting_structure": "a measured one from the Crystallography Open Database"}, "ground_state": {"method": "r²SCAN", "program": "dft", "energy_above_hull_meV_per_atom": 4, "magnetic_order": "none"}, "notes_on_the_results": {"notes": ["ε∞ is 5.31 and ε₀ is 18.9, and 1/ε∞ − 1/ε₀, as a mean over directions, is 0.132. The longitudinal polar modes that screen most lie between 21 and 120 meV. One mean stands for them only roughly.", "Electrons, at a point near k = (0.53, 0.38, −0.52): the conductivity mass is 3.6, and α uses ⟨√m⟩² = 2.8. Summed over the polar modes, α is 3.48, and with a mean phonon of 61 meV the length √(ħ/2mω) is 4.7 Å. The polaron is bound by 223 meV, and its mass is 8.9. With the band's anisotropy, the coupling adds to the polaron's mass, to first order, as α = 4.13 would in a round band. By direction and band, the masses run from about 1.2 to 7.9 or more, so one mass stands for them only roughly. So heavy a carrier, with so short a length, may really be a small polaron, which this model doesn't describe. Many carriers would lie further from the edge than the band was followed, so the conductivity mass and the polaron's mass are rough. At 0.53 Å⁻¹ from this edge the band is still within 0.03 eV of it, where even the heaviest fitted mass would put it 0.14 eV away. So the band is flatter along that way than the model takes it to be, or has another valley there, and these carriers' values are rough. Another valley at the zone-boundary point k = (0, 0, 0.5), 0.10 eV further from the gap, is left out.", "Holes, at the zone-boundary point k = (0.5, 0.5, −0.5): the conductivity mass is 1.5, and α uses ⟨√m⟩² = 1.6. Summed over the polar modes, α is 2.61, and with a mean phonon of 64 meV the length √(ħ/2mω) is 6.1 Å. The polaron is bound by 173 meV, and its mass is 2.8. With the band's anisotropy, the coupling adds to the polaron's mass, to first order, as α = 3.00 would in a round band. By direction and band, the masses run from about 0.90 to 4.7 or more, so one mass stands for them only roughly.", "Each band within 0.12 eV of an edge is calculated out to 0.4 Å⁻¹ from it, and interpolated smoothly between the calculated directions. The conductivity mass is from the carriers' mean squared speed in those bands, by Boltzmann's weights. Their kT is set to two fifths of the phonons' energy, so that a parabolic band's current would be carried at that energy.", "For the coupling and the range of masses, a band is taken as a parabola in each direction, which understates α and the polaron's mass where it flattens further out. Where it doesn't reach the phonons' energy, the parabola is fitted where it comes nearest to that, and is rough. In the coupling, a split-off band counts by its Boltzmann factor at 300 K, or is left out if it's over 0.04 eV away and flat in some direction. A polaron's mass is the conductivity mass times the factor that Feynman's whole solution gives for the ellipsoid that best fits its band.", "The remaining notes are on the crystal's structure and ground state.", "The crystal's relaxation began in space group C2 with 9 atoms in the primitive cell, and ended within 0.03 Å of the higher symmetry of space group C2/m."]}, "run_times": {"this_property": ["r²SCAN DFPT Γ-point phonons, permittivity and Born charges with their ground state (9 atoms, 144 k-points, 576-point k-mesh for the field's response in a reduced basis): 3.9 min on 16 vCPUs (AMD EPYC).", "r²SCAN single point with band energies (9 atoms, 108 k-points, bands at 393 k-points): 9 s on 16 vCPUs (AMD EPYC).", "r²SCAN single point with band energies, 5 runs (9 atoms, 108 k-points): from 5 s (bands at 1 k-point) to 15 s (bands at 189 k-points) on 4 vCPUs (AMD EPYC), summing to 37 s.", "Together these used 67 vCPU-minutes."]}}